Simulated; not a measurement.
{"reaction": "[WOF4]2 → 2 WOF4", "what": "Splitting the dimer of tetrafluorooxotungsten, in the gas", "about": "Each species is calculated as one uncharged molecule in vacuum, in its lowest form found, whatever its form in a real solid, liquid or vapour. Molecules are chosen to fill series, and some have never been made.", "method": {"program": "The DFT code, in Gaussian basis sets, with all electrons and scalar relativity (X2C).", "structures": "Shapes, conformers and spins were searched with the learned potential OrbMol-v2. The lowest few of each spin were then relaxed in PBE0-D3(BJ), which also gave the harmonic vibrations. That used x2c-TZVPPall on C and H, and the energies' basis on other atoms.", "energies": "Single points on those structures, each with a search for lower electronic states, in x2c-TZVPPall (quadruple zeta from K on) with added diffuse functions, and with no counterpoise correction. Open shells are unrestricted, and so is a singlet where that lowers it. Each species has the spin that is lowest in ωB97M-V, which is the main method. ωB97M(2) is a double hybrid.", "CCSD(T)": "On restricted Hartree–Fock orbitals, in x2c-TZVPPall, plus MP2's change on going to x2c-QZVPPall with added diffuse functions. Hf to Hg instead have cc-pwCVTZ-PP and cc-pwCVQZ-PP, with core potentials. The valence is correlated, with any shells just under it, and the rest is frozen. It isn't extrapolated to a complete basis.", "thermal_terms": "An ideal gas at 1 bar, of rigid rotors with PBE0-D3(BJ)'s unscaled harmonic vibrations. The entropy of modes under about 100 cm⁻¹ is damped by Grimme's formula. Only one conformer counts, so entropies and free energies of floppy molecules are rough. All the methods share these terms, and the spin–orbit shift.", "charges_and_bond_orders": "Intrinsic charges and spin populations come from the DFT code's own form of intrinsic atomic orbitals, and bond orders are Wiberg–Mayer indices in similar orbitals.", "spin_orbit_coupling": "Its shift is that of self-consistent two-component PBE0, in a triple-zeta basis with spin–orbit core potentials on heavy atoms. A light degenerate radical has its first-order lowering instead, and a free F, Cl or Br atom has its hydride's shift plus that lowering (an atom's from the DFT code's built-in PBE atom)."}, "check_against_measurements": "This reaction counts as unchecked, as the check had too few cases like it. On 20 measured enthalpies of splitting dimers (halides of Li, Na, K, Al, Ga, In, Sn and Fe, and Al2Me6), ωB97M-V is off by a mean of 5 kJ/mol (3.1%), and passes the marks that were set beforehand.", "check_of_the_search": "Of 139 random reactions that were searched again, with 2.5 times the effort and other random starts, 0 of 263 species and 2 of 32 saddles came out over 4 kJ/mol lower. The largest fall in a barrier was 41 kJ/mol (13%). The reaction enthalpies moved by a mean of 0.1 kJ/mol (0.04%). That leaves out 1 whose repeat hadn't ended.", "products_less_reactants": {"enthalpy_at_298_K_kJ_per_mol": {"ωB97M-V": 62.0, "PBE0-D3(BJ)": 44.9, "r²SCAN-D4": 57.4, "ωB97M(2)": 70.3, "CCSD(T)": 68.4}, "agreement": "The 5 values agree on its sign. They span 25 kJ/mol, or 41% of ωB97M-V's.", "its_parts_kJ_per_mol": {"ωB97M-V electronic energy": 67.5, "spin–orbit shift": -0.7, "PBE0-D3(BJ) zero-point energy": -3.6, "heating to 298 K": -1.2}, "PBE0-D3(BJ)_entropy_at_298_K_J_per_mol_K": 172, "ωB97M-V_Gibbs_energy_at_1_bar_kJ_per_mol": {"298 K": 11, "500 K": -26, "700 K": -62}, "D3(BJ)_dispersion's_part_of_PBE0's_value_kJ_per_mol": 13.9}, "ceilings_on_the_rate": {"method": "A rough ceiling, as no path was searched: the equilibrium constant, times the rate at which the two products would rejoin if every collision of hard spheres 5 Å across did so, and at most kT/h. A barrier to rejoining, a change of spin or the need to line up makes the real rate lower, perhaps by powers of ten. It's the forward rate alone, in the high-pressure limit, so a small molecule at a reactor's pressure can be far slower, and a surface far faster. The rates aren't checked against measurements, and an error of 10 kJ/mol changes one 8-fold at 300 °C. The methods share their entropies, whose error can be tenfold too, and isn't in the spread.", "200 °C": {"log10_of_the_rate_per_s": {"ωB97M-V": 11.5, "PBE0-D3(BJ)": 13.0, "r²SCAN-D4": 12.0, "ωB97M(2)": 10.6, "CCSD(T)": 10.8}, "spread_across_methods_in_powers_of_ten": 2.4, "at the cap that kT/h sets": ["PBE0-D3(BJ)"], "in_ωB97M-V": {"set_by": "the products' parting", "ΔH_kJ_per_mol": 59, "log10_of_the_prefactor_of_exp(−ΔH/RT)_per_s": 18.1}}, "300 °C": {"log10_of_the_rate_per_s": {"ωB97M-V": 12.7, "PBE0-D3(BJ)": 13.1, "r²SCAN-D4": 13.1, "ωB97M(2)": 12.0, "CCSD(T)": 12.1}, "spread_across_methods_in_powers_of_ten": 1.1, "at the cap that kT/h sets": ["PBE0-D3(BJ)", "r²SCAN-D4"], "in_ωB97M-V": {"set_by": "the products' parting", "ΔH_kJ_per_mol": 57, "log10_of_the_prefactor_of_exp(−ΔH/RT)_per_s": 18.0}}, "400 °C": {"log10_of_the_rate_per_s": {"ωB97M-V": 13.1, "PBE0-D3(BJ)": 13.1, "r²SCAN-D4": 13.1, "ωB97M(2)": 12.9, "CCSD(T)": 13.1}, "spread_across_methods_in_powers_of_ten": 0.2, "at the cap that kT/h sets": ["ωB97M-V", "PBE0-D3(BJ)", "r²SCAN-D4"]}}, "species": [{"species": "[WOF4]2", "name": "tetrafluorooxotungsten dimer", "formula": "F8O2W2", "spin": "singlet", "starts_relaxed": {"by the learned potential": 48, "by DFT, until clearly higher": 3}, "in_PBE0-D3(BJ)": {"bonds_to_the_centre": [{"ligand": "O", "count": 2, "distances_Å": {"W–O": 1.663}, "bond_order": 2.0, "relaxed_force_constant_N_per_m": 1050, "ligand's_intrinsic_charge_e": -0.45}, {"ligand": "F", "count": 2, "distances_Å": {"W–F": 1.827}, "bond_order": 0.81, "relaxed_force_constant_N_per_m": 516, "ligand's_intrinsic_charge_e": -0.42}, {"ligand": "F", "count": 4, "distances_Å": {"W–F": 1.838}, "bond_order": 0.78, "relaxed_force_constant_N_per_m": 495, "ligand's_intrinsic_charge_e": -0.44}, {"ligand": "F", "count": 2, "binds": "bridging", "distances_Å": {"W–F": [1.935, 2.399]}, "sum_of_those_bonds'_orders": 0.67, "ligand's_intrinsic_charge_e": -0.52}], "angles_degrees": {"F–W–F": [69, 78, 85, 86, 90, 155, 156], "F–W–O": [101, 102, 103, 170]}, "distance_between_the_centres_Å": 3.581, "bond_order_between_the_centres": 0.0, "centre's_charge_e": {"intrinsic": 2.27, "Bader": 3.31}, "dipole_moment_D": 0.0, "highest_filled_level_eV": -11.73, "orbital_gap_eV": 7.53, "zero_point_energy_kJ_per_mol": 71.6, "entropy_at_298_K_J_per_mol_K": 508, "strongest_harmonic_infrared_bands_[cm⁻¹,km/mol]": [[562, 218], [693, 208], [723, 398], [746, 133], [1109, 281]], "atoms_Å": "W 0.000 0.000 0.000; O -0.821 -0.504 1.356; F -0.682 -1.055 -1.328; F -1.050 1.394 -0.578; F 1.503 -1.057 0.058; F 1.371 0.987 -1.703; W 2.510 2.365 -0.964; O 3.331 2.867 -2.320; F 3.192 3.420 0.364; F 3.561 0.971 -0.387; F 1.007 3.422 -1.022; F 1.139 1.378 0.739"}}, {"species": "WOF4", "name": "tetrafluorooxotungsten", "formula": "F4OW", "spin": "singlet", "starts_relaxed": {"by the learned potential": 16, "by DFT, until clearly higher": 3}, "in_PBE0-D3(BJ)": {"bonds_to_the_centre": [{"ligand": "O", "count": 1, "distances_Å": {"W–O": 1.666}, "bond_order": 1.96, "relaxed_force_constant_N_per_m": 1038, "ligand's_intrinsic_charge_e": -0.49}, {"ligand": "F", "count": 4, "distances_Å": {"W–F": 1.843}, "bond_order": 0.77, "relaxed_force_constant_N_per_m": 486, "ligand's_intrinsic_charge_e": -0.45}], "angles_degrees": {"F–W–F": [86, 149], "F–W–O": [105]}, "centre's_charge_e": {"intrinsic": 2.3, "Bader": 3.28}, "dipole_moment_D": 0.4, "highest_filled_level_eV": -11.69, "orbital_gap_eV": 7.7, "zero_point_energy_kJ_per_mol": 34.0, "entropy_at_298_K_J_per_mol_K": 340, "strongest_harmonic_infrared_bands_[cm⁻¹,km/mol]": [[239, 43], [302, 13], [705, 451], [744, 46], [1106, 109]], "atoms_Å": "W 0.000 0.000 0.000; O -1.034 -1.286 0.222; F -0.773 1.410 0.900; F 1.381 -0.655 -1.030; F -0.579 0.834 -1.538; F 1.187 -0.078 1.408"}}], "notes_on_the_results": {"remarks": ["The dimer is bridged by 2 F."]}, "run_times": ["search over shapes, conformers and spins, with the learned potential OrbMol-v2, 2 runs (6 to 12 atoms): 21 to 108 s each on 4 vCPUs (AMD EPYC).", "PBE0-D3(BJ) relaxations and vibrations, in the DFT code (12 atoms): 1,746 s on 8 vCPUs (AMD EPYC).", "single points in four functionals, with PBE0's charges and bond orders, in the DFT code (12 atoms): 241 s on 8 vCPUs (AMD EPYC).", "PBE0-D3(BJ) relaxations and vibrations, in the DFT code (6 atoms): 369 s on 4 vCPUs (AMD EPYC).", "single points in four functionals, with PBE0's charges and bond orders, in the DFT code (6 atoms): 45 s on 4 vCPUs (AMD EPYC).", "PBE0 single points without and with spin–orbit coupling, in the DFT code (12 atoms): 21 s on 8 vCPUs (AMD EPYC).", "CCSD(T) in a triple-zeta basis, and MP2 in a quadruple-zeta one, in the DFT code (12 atoms): 40 s on one H200.", "PBE0 single points without and with spin–orbit coupling, in the DFT code (6 atoms): 8 s on 4 vCPUs (AMD EPYC).", "CCSD(T) in a triple-zeta basis, and MP2 in a quadruple-zeta one, in the DFT code (6 atoms): 30 s on 16 vCPUs (AMD EPYC)."]}